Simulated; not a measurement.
{"formula": "Sr2ScGaS5", "space_group": "Cmc2_1", "property": "point defect", "of": {"defect": "Sc vacancy"}, "method": {"name": "HSE06 supercell at one k-point, with the atoms held where r²SCAN left them after a search in PBEsol, and corrected for its size", "program": "VASP 6.6.1, with our DFT code for the band gap and the permittivities, and pydefect 0.10.1 for the correction"}, "notes": ["Charges from +1 to −3 were calculated, in a supercell of 54 atoms whose images lie 10.5 Å apart. There, at one mean-value k-point, away from Γ, VASP relaxed 40 defect structures with PBEsol, and then, with r²SCAN, the best at each charge that the defect held. A relaxation stops, often at its first step in the second functional, once it is predicted to gain under 4 meV more in the first or 8 meV in the second, and that gain is counted. One that runs out of steps may have up to 50 meV left. The size correction (after Kumagai and Oba) uses a static permittivity of 12.9 to 14.4 by axis.", "At a charge of −1 or above, the vacancy's holes can bond the anions around it in many ways. So further starting structures brought those anions together, or moved one towards the empty site. The most promising new structures, if any, were also relaxed in r²SCAN, and count where it finds them clearly lower. A still lower one isn't ruled out.", "Only the nearest neighbours are listed, so longer bonds may be left out.", "The remaining notes are on the crystal's structure and ground state.", "The gap in r²SCAN is typically 20 to 30% too narrow, by our tests."], "caution": "Some of these results are doubtful; see the notes after them.", "values": {"host_band_gap_eV": 2.93, "stable_charges": null, "transition_levels": [{"charges": "+1/-1", "above_valence_band_eV": null, "below_conduction_band_eV": null}, {"charges": "-1/-3", "above_valence_band_eV": 1.67, "below_conduction_band_eV": 1.26}]}, "structure": {"cell": {"a": 3.861, "b": 17.436, "c": 12.265}, "sites": [["Sr", "4a", 0, 0.1177, 0], ["Sr", "4a", 0, 0.1299, 0.3634], ["Sc", "4a", 0, 0.2101, 0.6566], ["Ga", "4a", 0, 0.4404, 0.2476], ["S", "4a", 0, 0.0502, 0.6421], ["S", "4a", 0, 0.2919, 0.0191], ["S", "4a", 0, 0.3131, 0.3046], ["S", "4a", 0, 0.3509, 0.678], ["S", "4a", 0, 0.4989, 0.9062]], "relaxed_in": "r²SCAN", "starting_structure": "a calculated one from the Alexandria database"}, "ground_state": {"method": "r²SCAN", "program": "our DFT code", "energy_above_hull_meV_per_atom": 13, "magnetic_order": "none"}, "notes_on_the_results": {"notes": ["VASP then ran HSE06 on five of the defect's structures and on the perfect cell, with the atoms held. Those are the states that were stable in r²SCAN or might become so, and the hybrid hasn't tested any other charge. The valence-band top is the perfect cell's highest level, moved by r²SCAN's step from its k-point to the true top, and the gap of 2.9 eV is HSE06's by our DFT code.", "As the Fermi level rises through the gap, the defect's charge seems to go from +1 to −1, then −3. (+1/−1) isn't settled: at a charge of 0, its hole might trap itself in so polar a crystal, and no distortion that would trap it was calculated. Whatever that state's energy, the charges +1 and −1 cross 1.26 eV above the valence-band top and 1.67 eV below the conduction-band bottom, so the acceptor level is at least that deep. The charge of +1 may not be stable at all, since the state at a charge of 0 may lie lower. (−1/−3) lies 1.67 eV above the valence-band top and 1.26 eV below the conduction-band bottom. It takes more than one electron at once (negative U), and there the charge −2 lies 0.57 eV higher.", "Counting from the valence-band top, the study from r²SCAN's energies, in the same gap, has (+1/−1) unsettled at 1.16 eV; (−1/−3) at 1.57 eV.", "At a charge of −3, its 6 nearest S (at first 2.47 to 2.79 Å away) move by 0.1 to 0.5 Å outwards. At a charge of −1, one S atom nearby moves 1.2 Å towards the site, and then has 1 S at 2.09 Å and 1 Ga at 2.37 Å. At a charge of +1, one S atom nearby moves 1.2 Å towards the site, and then has 1 S at 2.09 Å and 1 Ga at 2.37 Å, while one other S atom moves 1.1 Å towards the site, and 4 atoms have between them formed 2 S–S bonds of 2.09 Å.", "The study in r²SCAN has these doubts, which the hybrid hasn't tested. With the Fermi level at the valence-band top, Ga on Sc's site and a distant vacancy of Ga together cost 0.7 eV less, so there this vacancy may turn into such a pair.", "HSE06 often makes so wide a gap too narrow, by a few tenths of an eV or, in the widest, by over 2 eV, so levels may lie further from one edge or both than is given, and one just inside the true gap may be missed."], "on_the_method": {"known_error": "This sort of defect wasn't checked systematically, but donors' levels deeper than 0.1 eV were 0.3 eV from measured ones on average, and anion vacancies' 0.5 eV."}}, "run_times": {"this_property": ["Our DFT code, r²SCAN single point (18 atoms, 24 k-points): 8 s on 4 vCPUs (AMD EPYC).", "Our DFT code, HSE06 single point (18 atoms, 24 k-points): 2.7 min on 16 vCPUs (Intel Xeon).", "Our DFT code, r²SCAN single point with band energies (18 atoms, 81 k-points, bands at 4 k-points): 87 s on 4 vCPUs (Intel Xeon).", "Our DFT code, r²SCAN DFPT Γ-point phonons, permittivity and Born charges with their ground state (18 atoms, 40 k-points, further k-points of its own for the field's response): 88 s on 16 vCPUs (AMD EPYC).", "pydefect, finite-size charge corrections, 52 runs: 2 to 4 s each on 4 vCPUs (AMD EPYC), summing to 2.1 min.", "Its runs, timed or not, include those on the perfect crystal, and the semilocal search for the defect's structures."]}}